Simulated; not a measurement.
{"formula": "MoPt6Al", "space_group": "P4/mmm", "property": "electric field gradients and quadrupole couplings", "method": {"name": "r²SCAN", "program": "dft", "known_error": "These runs use the DFT code's usual PAW data, as the ground state did."}, "notes": ["The gradients are for atoms at rest. Vzz is the tensor's principal value of largest size. A coupling is the size of eQVzz/h, for the isotope's tabulated quadrupole moment Q (Stone, IAEA, INDC(NDS)-0833, 2021). A site's number counts its element's sites in the structure's order.", "Spin–orbit coupling is left out, which can move the gradients at and beside Pt. In our tests it moved some heavy elements' by next to nothing, and Bi's in Bi₂Se₃ by over half.", "The gradients are those of the magnetic state, whose order, uneven filling of the orbitals or slight distortion can give a site a gradient or an asymmetry that the structure's symmetry forbids. Where it makes a site's atoms differ, the largest is given. An NQR line leaves out the hyperfine field of that order, which would split it.", "The remaining notes are on the crystal's structure and ground state.", "r²SCAN can give a metal moments that are too large, or that the real one lacks, and can choose the wrong order."], "caution": "Some of these results are doubtful; see the notes after them.", "structure": {"cell": {"a": 3.915, "c": 7.856}, "sites": [["Mo", "1a", 0, 0, 0], ["Pt", "1c", 0.5, 0.5, 0], ["Pt", "1d", 0.5, 0.5, 0.5], ["Pt", "4i", 0, 0.5, 0.2488], ["Al", "1b", 0, 0, 0.5]], "relaxed_in": "r²SCAN", "starting_structure": "a calculated one from the Alexandria database"}, "values": {"sites": {"Mo": {"Vzz_1e21_V_per_m2": -1.19, "asymmetry": 0.0, "isotope": "95Mo", "quadrupole_coupling_size_MHz": 0.635, "highest_NQR_line_MHz": 0.19}, "Pt1": {"Vzz_1e21_V_per_m2": -3.45, "asymmetry": 0.0, "Vzz_axis": "along c"}, "Pt2": {"Vzz_1e21_V_per_m2": -12.3, "asymmetry": 0.0, "Vzz_axis": "along c"}, "Pt3": {"Vzz_1e21_V_per_m2": -9.46, "asymmetry": 0.06, "Vzz_axis": "at right angles to c"}, "Al": {"Vzz_1e21_V_per_m2": -0.05, "asymmetry": 0.0, "isotope": "27Al", "quadrupole_coupling_size_MHz": 0.172, "highest_NQR_line_MHz": 0.052}}}, "ground_state": {"method": "r²SCAN", "program": "dft", "energy_above_hull_meV_per_atom": 56, "magnetic_order": "ferromagnetic"}, "notes_on_the_results": {"notes": ["By Löwdin's projections in the DFT code, Pt1's d orbitals hold 8.91 electrons, and dxy + dx²−y² − (dxz + dyz)/2 − dz² is −0.07, with z along the axis of Vzz; Pt2's d orbitals hold 9.01 electrons, and dxy + dx²−y² − (dxz + dyz)/2 − dz² is +0.03, with z along the axis of Vzz; Pt3's d orbitals hold 8.95 electrons, and dxy + dx²−y² − (dxz + dyz)/2 − dz² is −0.01, with z along the axis of Vzz. These counts move charge from anions to cations, so they compare only between sites with like neighbours, and to about 0.03 electron. A positive imbalance makes Vzz more positive, but uneven p orbitals, which aren't counted, often outweigh it.", "The gradient at Pt1, Pt2 and Pt3 is what is left of large parts that cancel.", "At Mo and Al, a coarser mesh of k-points may change the gradient by up to a quarter, or by 0.04 × 10²¹ V/m² where it is small.", "We haven't compared a gradient at Pt1, Pt2 and Pt3 with measurement, so the known error doesn't cover it."]}, "run_times": {"this_property": ["r²SCAN single point with electric field gradients (8 atoms, 3,150 k-points, spin-polarised): 2.0 min on 16 vCPUs (Intel Xeon).", "r²SCAN single point with electric field gradients on a coarser k-mesh as a check (8 atoms, 1,536 k-points, spin-polarised): 2.0 min on 4 vCPUs (Intel Xeon).", "r²SCAN single point (8 atoms, 1,024 k-points, spin-polarised): 29 s on 16 vCPUs (AMD EPYC).", "Together these used 47 vCPU-minutes."]}}